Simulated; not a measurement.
{"defect": "a dangling bond on O, backed by two Al", "passivant": "H", "place": "1.3 Å into the amorphous Al₂O₃ from interface 1, monolayer WSe₂ under amorphous Al₂O₃", "stack": "amorphous Al₂O₃ on monolayer WSe₂", "series": ["one dangling bond's passivants (at H215, a dangling bond on O, backed by two Al) in a stack of amorphous Al₂O₃ on monolayer WSe₂, by the passivant", "H on the dangling bonds in a stack of amorphous Al₂O₃ on monolayer WSe₂"], "model": "The clean cell has 220 atoms and is 13.2 × 11.4 Å in the plane. It repeats 6 Å of monolayer WSe₂ and 13 Å of amorphous Al₂O₃, with no vacuum. The periodic stack alternates unstrained monolayer WSe₂ with amorphous Al₂O₃, whose outermost O atoms are 11 Å apart, across van der Waals gaps. The oxide's faces have 2.7 H atoms per nm², in six hydroxyl groups and one water molecule that is bound to Al. The oxide was melted and quenched alone, between flat walls, on the learned potential NEP89, and then annealed on the learned potential PET-MAD, while a restraint kept the film from polarising along the normal. This one was chosen from 8 that r²SCAN+rVV10 relaxed, by their energies, gaps, built-in fields and odd coordinations. r²SCAN+rVV10 aged it by keeping whichever of 126 local disturbances lowered it, and relaxed its atoms and its period. It is one model of many possible local structures.", "method": "Plane-wave PAW DFT in our DFT code, with waves that fade out about a cutoff of 510 eV and end at 561, the one k-point (¼, ¼, ¼) and 0.01 eV of Gaussian smearing. The meta-GGA r²SCAN and the screened hybrid HSE06 each relaxed all the atoms, at a fixed lattice. In this stack r²SCAN has rVV10 and HSE06 has D3(BJ), and the others have no dispersion. In the model that corrects for periodic images, the sheet has its bulk crystal's permittivities over one layer's spacing, and a further 0.6 Å of vacuum, with smoothed edges, parts it from the insulator on each side. That width was fitted to the far atoms' potentials in 58 charged states of such stacks with glasses, and in five with h-BN. The learned potential PET-MAD, which knows no charge, relaxed 21 starts of the bare defect and 14 with the passivant, and proposed their forms. Rough neutral single points, and then the relaxed states' orbitals, suggested which charges could be stable with the Fermi level between about -1.6 and 3.0 eV on HSE06's scale below. No charge past ±4 was tried, nor past ±2 in a cell that differs from the clean one only by an O atom or an added H. r²SCAN relaxed the likeliest forms, and any that were built by rule, with the charge 0 or −1 when bare and 0 with the passivant. In each charge that the passivated one held, it also relaxed any new form among the lowest two that another learned potential found from those forms and 32 or more distortions. For the bare neutral, HSE06 also had three starts with the O pushed 0.45 Å aside. HSE06 relaxed the lowest of them, and further starts. Each charge's lowest state was then solved again with a free spin and a search for lower electronic states. A charge counts only if it stays at the defect, and its periodic images are removed by this study's own solution of Komsa and Pasquarello's model for layered dielectrics. The single points are only of the charges that HSE06 holds. So small a cell can't show a shallow level. A layer's band edges are calculated apart, in the same functional on a k-mesh, and lined up by the potential at its inner atoms. They are the bulk material's, and lack a thin layer's confinement, though a monolayer's are those of the lone sheet. A crystal's have r²SCAN's shift from spin–orbit coupling, which nothing else has, and a glass's lie in the tails of its bands. No energy has vibrations or temperature.", "known_errors": "Against 10 measured activation energies of H₂'s reaction with dangling bonds and of the H's loss, with zero-point terms, HSE06 was 0.35 eV off on average (16% of their size). That missed our marks, but beat predicting no change between like cases. The others' mean misses were: HISS 0.36 eV (17%), r²SCAN 0.39 eV (18%). At the Si and Ge of a channel, its barriers counted from H₂ in the gas were on average 0.33 eV too low (21%), and its energies to free an H atom 0.48 eV too high (18%). Some of the measured barriers count from H₂ dissolved in the oxide, which could move that first error by 0.1 eV (6%) either way. Those are all in Si, SiGe, SiC or SiO₂, and no other material's, passivant's or step's energy was checked. r²SCAN's anharmonic X–H stretches were on average 2.6% from 12 measured ones, some of them on free surfaces. That failed our check, as it did no better between like cases than predicting no change. Against 10 measured levels of dangling bonds at Si and SiC under SiO₂, HSE06 was 0.58 eV off on average (28% of the gap). That failed our check, as it did no better between like cases than predicting no change. On Si its +1/0 levels were on average 0.31 eV too low (28%), and its 0/−1 levels 0.13 eV too high (12%). On SiC those of a C adatom over a second-layer C, which may not be the measured centre, were 2.01 eV too high (62%). Against 46 measured levels of main-group defects in bulk crystals, placed in the middle of such stacks' channels, HSE06 gave a value for 43, and was 0.13 eV off on average (7% of the gap). That missed our marks, but beat predicting no change between like cases. Against 24 measured levels of transition metals placed likewise, HSE06 was 0.18 eV off on average (13% of the gap). That passed our check. Against 9 measured levels in insulators, which are less surely assigned, HSE06 gave a value for 7, and was 0.54 eV off on average (8% of the insulator's calculated gap), mostly too low. That missed our marks, but beat predicting no change between like cases. Against 36 measured valence offsets at insulators, HSE06 was 0.73 eV off on average (36% of their size), mostly too low. That missed our marks, but beat predicting no change between like cases. HSE06's isotropic hyperfine couplings were a median of 22% from 9 measured ones. That missed our marks, but beat predicting no change between like cases. A 4×4 k-mesh moved r²SCAN's formation energies of seven defects by up to 0.03 eV (about 1%) in a stack on Si that is 12 Å wide, and a Si vacancy's by 0.18 eV (about 5%) in one of 11 Å. The search for forms had one round unless the method says two, and it can miss a lower one, above all in a glass. After one round, a harder search put some charge over 0.1 eV lower in r²SCAN in 18 of 70 random defects, by 0.55 eV on average (19% of those formation energies) and up to 1.3. After two, a third round did so in 8 of 50 others, by 0.47 eV on average (23% of those formation energies) and up to 1.0. A state with fewer than two unpaired electrons had our DFT code's light search for lower electronic states, and its standard one lowered none of 180 such states. In 139 defects, VASP's r²SCAN levels on the same structures differed by 0.02 eV on average (0.8% of the first layer's HSE06 gap). In 73 cases drawn at random, a wider search from another seed found a passivated form over 0.1 eV lower in r²SCAN for 21, by up to 3.44 eV (74% of its binding energy). In 69 cases, VASP's r²SCAN binding energy on the same structures differed by 0.03 eV on average (0.5%).", "notes": ["The passivated site is the clean stack's own, which was built round this H.", "In each charge the search preferred forms in which the passivant stays as a cap on that atom. One with other bonds can be lower.", "The lone interstitial: In HSE06's charge +1 it brings the new bond O197–H221. In HSE06's charge −1 it brings the new bonds Al52–O200, Al74–H221, Al88–O153, Al88–H221 and Al100–O211.", "Where a charge has rebonded, that goes into its binding and reaction energies too.", "Bare: In HSE06's charge −1 every held start rebonded, so that the defect left the site at which it was made, or spread into the glass.", "Bare: In HSE06's charge −1 one of the stack's own H atoms has left its bond (O154–H214), which makes another defect. Its energy and levels include that reaction.", "Bare: None of the other charges that were tried gave HSE06 a deep level in that range. This cell can't show a shallow level.", "Bare: The defect may have further levels in its own layer's wider gap, since a charge whose orbital lies in the bands of monolayer WSe₂ can't be kept on it here.", "With the passivant: No other charge was run, as no form had an orbital at the defect that could take one in that range. This cell can't show a shallow level.", "With the passivant: The defect may have further levels in its own layer's wider gap, since a charge whose orbital lies in the bands of monolayer WSe₂ can't be kept on it here."], "conventions": "Edges, levels and orbitals count from each functional's own valence edge of monolayer WSe₂, where that layer comes nearest to the bare defect, though a lone interstitial inside that layer counts from the edge at its own place. A built-in field makes that edge vary with depth, which moves any energy that changes the charge. A binding energy is what it takes to remove the passivant, and a reaction energy is negative where passivation gives energy off. An energy at an edge or at mid-gap has the Fermi level there in monolayer WSe₂, and each defect in its lowest held charge. Atoms keep their numbers in the clean stack, added ones follow those, and z runs across the layers. Each near atom is at its periodic image nearest the defect, so a bond may cross the cell's edge. An IAO charge is an atom's charge in our DFT code's intrinsic atomic orbitals.", "band_edges_eV": {"HSE06": {"monolayer WSe₂": {"valence": 0.0, "conduction": 1.75}, "amorphous Al₂O₃": {"valence": -2.4, "conduction": 3.04}}, "HISS": {"monolayer WSe₂": {"valence": 0.0, "conduction": 1.82}, "amorphous Al₂O₃": {"valence": -2.99, "conduction": 3.52}}, "TASK": {"monolayer WSe₂": {"valence": 0.0, "conduction": 1.49}, "amorphous Al₂O₃": {"valence": -1.88, "conduction": 4.24}}, "r²SCAN": {"monolayer WSe₂": {"valence": 0.0, "conduction": 1.41}, "amorphous Al₂O₃": {"valence": -1.74, "conduction": 2.56}}}, "binding_energy_eV": {"against a free H atom": {"at the valence edge": {"HSE06": 3.75, "HISS": 3.8, "r²SCAN": 3.49}, "at mid-gap": {"HSE06": 2.88, "HISS": 2.89, "r²SCAN": 2.79}, "at the conduction edge": {"HSE06": 2.0, "HISS": 1.98, "r²SCAN": 2.08}}, "against interstitial H, as found at one place 4.8 Å into the amorphous Al₂O₃": {"at the valence edge, where HSE06 gives that the charge +1": {"HSE06": 0.68, "r²SCAN": 0.69}, "at mid-gap, where HSE06 gives that the charge +1": {"HSE06": 0.68, "r²SCAN": 0.69}, "at the conduction edge, where HSE06 gives that the charge −1": {"HSE06": 0.3, "r²SCAN": 0.45}}}, "reaction_energy_at_mid-gap_eV": {"exchanging atoms with H₂ molecules": {"HSE06": -0.61, "HISS": -0.63, "r²SCAN": -0.45}}, "effect on the gap of monolayer WSe₂": {"bare, it has the charge −1 across the gap, as a fixed charge or an ionised acceptor; with the passivant, it is neutral across the gap": ["HSE06", "HISS", "r²SCAN"]}, "lowest_held_charges_as_the_Fermi_level_rises_through_that_gap": {"bare": {"HSE06": ["−1"], "HISS": ["−1"], "TASK": ["−1"], "r²SCAN": ["−1"]}, "passivated": {"HSE06": ["0"], "HISS": ["0"], "r²SCAN": ["0"]}}, "charge_transition_levels_eV": {"bare": "No deep level was found.", "passivated": "No deep level was found."}, "agreement_of_the_functionals": {"spread_of_the_binding_energy_at_mid-gap": "0.10 eV, or 3% of HSE06's binding energy", "all_give_the_reaction_with_the_elements_one_sign": true, "all_give_one_effect_on_the_gap": true}, "bare_at_mid-gap_in_HSE06": [{"charge": "−1", "net_spin_moment_mu_B": 0, "atoms": [{"atom": "O199", "bonds_angstrom": {"H214": 0.99, "Al54": 1.844, "Al109": 1.854}, "bond_angles_degrees": [95.2, 102.6, 103.6], "iao_charge": -0.81, "iao_charge_in_the_clean_stack": -0.78}, {"atom": "O154", "bonds_angstrom": {"Al55": 1.698, "Al97": 1.743}, "bond_angles_degrees": [114.7], "iao_charge": -0.96, "iao_charge_in_the_clean_stack": -0.79}, {"atom": "H214", "bonds_angstrom": {"O199": 0.99}, "iao_charge": 0.39, "iao_charge_in_the_clean_stack": 0.39}], "new_bonds_angstrom": {"O199–H214": 0.99}, "broken_bonds_angstrom": {"O154–H214": 1.74}, "largest_move_of_a_host_atom_angstrom": {"within 5 Å": 2.01, "beyond": 0.09}, "included_correction_for_periodic_images_eV": 0.12}], "passivated_in_HSE06": [{"charge": "0", "net_spin_moment_mu_B": 0, "atoms": [{"atom": "O199", "bonds_angstrom": {"H215": 0.961, "Al54": 1.836, "Al109": 1.843}, "bond_angles_degrees": [97.5, 121.1, 125.5], "iao_charge": -0.78, "iao_charge_in_the_clean_stack": -0.78}, {"atom": "H215", "bonds_angstrom": {"O199": 0.961}, "iao_charge": 0.4, "iao_charge_in_the_clean_stack": 0.4}], "distances_across_the_defect_angstrom": {"O199–H215": 0.96}, "largest_move_of_a_host_atom_angstrom": {"within 5 Å": 0.01, "beyond": 0.01}, "included_correction_for_periodic_images_eV": 0.0, "near_atoms_angstrom": {"H215": [0.12, 0.3, -0.35], "O199": [-0.12, -0.3, 0.35], "Al109": [-1.79, -0.27, 1.13], "Al54": [0.85, -0.57, 1.89], "O184": [-2.45, 1.18, 0.22], "O151": [-0.87, -0.76, 2.56], "O148": [-0.2, 2.82, 0.45], "O203": [2.63, -0.55, 1.13], "O163": [1.11, 1.06, 2.54], "Se27": [0.74, -1.42, -2.58], "Se2": [-0.91, 1.45, -2.55], "Al91": [1.02, 2.6, 1.6], "O154": [-0.27, -3.25, 0.52], "O120": [-2.65, -1.87, 0.89], "H214": [-0.2, -3.38, -0.43], "Al65": [-1.82, 2.77, 0.99], "O132": [1.29, -2.18, 2.73], "Se7": [2.37, 1.45, -2.56], "O149": [2.69, 2.51, 0.92]}}], "hydrogen's_vibrations_in_r²SCAN": {"charge": "0", "stretches_with_only_that_bond's_atoms_moving_per_cm": [{"bond": "O199–H215", "length_angstrom": 0.965, "with_H": {"harmonic": 3739, "anharmonic_fundamental": 3552}, "with_D": {"harmonic": 2722, "anharmonic_fundamental": 2623}}], "harmonic_modes_of_its_H_with_all_other_atoms_held_per_cm": [433, 872, 3631], "their_zero_point_energy_eV": {"H": 0.306, "D": 0.216}}, "run_times": ["r²SCAN relaxation in our DFT code, 32 runs (219 to 221 atoms): 133 to 824 s each on 16 vCPUs (AMD EPYC, Intel Xeon).", "search of the defect's forms with the learned potential PET-MAD, 4 runs (219 to 221 atoms): 194 to 502 s each on 16 vCPUs (AMD EPYC, Intel Xeon).", "r²SCAN single point with a search for lower states in our DFT code, 5 runs (219 to 221 atoms): 331 to 485 s each on 16 vCPUs (AMD EPYC, Intel Xeon).", "r²SCAN rough single points on the proposed forms in our DFT code, 7 runs (219 to 221 atoms): 73 to 176 s each on 16 vCPUs (AMD EPYC, Intel Xeon).", "HSE06 relaxation in our DFT code (220 atoms): 34 s on one H200.", "HSE06 single point with a search for lower states in our DFT code, 3 runs (220 to 221 atoms): 37 to 45 s each on one H200.", "HSE06 relaxation in our DFT code, 7 runs (219 to 221 atoms): 468 to 4,387 s each on 16 vCPUs (AMD EPYC, Intel Xeon, Intel Xeon 6975P-C).", "HSE06 single point with a search for lower states in our DFT code, 2 runs (219 to 220 atoms): 815 to 1,163 s each on 32 vCPUs (AMD EPYC, AMD EPYC 9755).", "HSE06 relaxation in our DFT code, 3 runs (219 atoms): 53 to 93 s each on one H100.", "HISS single point with a search for lower states in our DFT code, 2 runs (219 to 220 atoms): 1,545 to 2,510 s each on 32 vCPUs (Intel Xeon).", "HISS single point with a search for lower states in our DFT code (220 atoms): 72 s on one H100.", "TASK single point with a search for lower states in our DFT code, 2 runs (219 to 220 atoms): 304 to 326 s each on 16 vCPUs (AMD EPYC).", "relaxations with a learned potential, and not DFT, 5 runs (220 to 221 atoms): 8 to 18 s each on one shared H100.", "r²SCAN displacements of hydrogen in our DFT code (220 atoms): 429 s on 16 vCPUs (AMD EPYC)."]}